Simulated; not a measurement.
{"formula": "C10H20N2O2", "space_group": "P-1", "property": "effective masses", "method": {"name": "r²SCAN+rVV10 without spin–orbit coupling or phonons, as the bare bands' conductivity masses, averaged over each edge's carriers at 300 K", "program": "The DFT code and BoltzTraP2 26.3.1"}, "notes": ["A carrier's mass is the harmonic mean over directions.", "The distance to the next band is the least at one k-point, among the states within 0.1 eV of the edge.", "A density-of-states mass gives the effective density of states at 300 K, and can lie under the conductivity mass where a band isn't parabolic.", "Values are capped at 50 mₑ. A heavier mass is only rough, and the interpolation's noise can make it far too light.", "Coordinates of k are in the reciprocal axes of the conventional cell.", "The remaining notes are on the crystal's structure and ground state.", "In a crystal of molecules, the gap in r²SCAN+rVV10 was typically 35 to 45% narrower than by G₀W₀ in our tests."], "caution": "The crystal's structure or ground state is in some doubt; see the notes after the results.", "values": {"electron_mass_mₑ": 21, "electron_masses_by_direction_mₑ": {"at 3° from a": 8.7, "at 12° from b": "over 50", "at 7° from the normal to the ab plane": "over 50"}, "electron_density_of_states_mass_mₑ": 10, "effective_density_of_conduction_states_at_300_K_per_cm3": 8.4e+20, "conduction_bottom_at": "zone-boundary point k = (0, 0, 0.5)", "distance_to_the_next_conduction_band_eV": 0.05, "hole_mass_mₑ": 16, "hole_masses_by_direction_mₑ": {"at 3° from b": 6.2, "at 6° from the normal to the bc plane": "over 50", "at 8° from the normal to the ab plane": "over 50"}, "hole_density_of_states_mass_mₑ": 13, "effective_density_of_valence_states_at_300_K_per_cm3": 1.1e+21, "valence_top_at": "near k = (0.18, 0.02, 0.46)", "distance_to_the_next_valence_band_eV": 0.0}, "structure": {"cell": {"a": 4.637, "b": 9.429, "c": 12.887, "alpha": 79.19, "beta": 90.67, "gamma": 82.84}, "sites": [["C", "2i", 0.0387, 0.3657, 0.1668], ["C", "2i", 0.031, 0.4491, 0.3419], ["C", "2i", 0.0776, 0.8066, 0.9431], ["C", "2i", 0.1307, 0.6216, 0.7339], ["C", "2i", 0.4716, 0.8049, 0.4496], ["C", "2i", 0.4847, 0.7881, 0.2586], ["C", "2i", 0.3552, 0.1898, 0.8453], ["C", "2i", 0.3582, 0.165, 0.6509], ["C", "2i", 0.499, 0.7463, 0.0725], ["C", "2i", 0.3116, 0.0052, 0.6774], ["H", "2i", 0.0875, 0.5459, 0.5858], ["H", "2i", 0.1046, 0.4713, 0.1319], ["H", "2i", 0.0607, 0.5603, 0.3052], ["H", "2i", 0.1754, 0.7297, 0.6952], ["H", "2i", 0.2348, 0.2872, 0.1846], ["H", "2i", 0.2085, 0.9336, 0.0433], ["H", "2i", 0.2465, 0.3891, 0.3646], ["H", "2i", 0.2581, 0.8711, 0.4396], ["H", "2i", 0.2668, 0.8501, 0.246], ["H", "2i", 0.1331, 0.2453, 0.8329], ["H", "2i", 0.1445, 0.2315, 0.637], ["H", "2i", 0.3066, 0.6094, 0.9489], ["H", "2i", 0.3411, 0.5567, 0.7583], ["H", "2i", 0.4803, 0.064, 0.3014], ["H", "2i", 0.1678, 0.9825, 0.7433], ["H", "2i", 0.2149, 0.9725, 0.6092], ["H", "2i", 0.4577, 0.6728, 0.282], ["H", "2i", 0.4366, 0.6905, 0.4697], ["H", "2i", 0.3477, 0.0738, 0.8741], ["H", "2i", 0.5859, 0.8315, 0.5166], ["O", "2i", 0.1282, 0.0982, 0.0922], ["O", "2i", 0.4195, 0.3764, 0.9436], ["N", "2i", 0.1364, 0.6798, 0.9118], ["N", "2i", 0.263, 0.8342, 0.0215]], "relaxed_in": "r²SCAN+rVV10", "starting_structure": "a measured one from the Crystallography Open Database"}, "ground_state": {"method": "r²SCAN+rVV10", "program": "dft", "energy_above_hull_meV_per_atom": 69, "magnetic_order": "none"}, "notes_on_the_results": {"notes": ["Electrons, whose edge lies at the zone-boundary point k = (0, 0, 0.5): 8.71 mₑ at 3° from a, 52 at 12° from b and 140 at 7° from the normal to the ab plane, with a harmonic mean of 21.2. Their density-of-states mass, with all bands and valleys, is 10.4 mₑ. At the edge's own wavevector, the next band lies 0.11 eV higher. Among the states within 0.1 eV of the edge, that vertical distance falls to about 0.05 eV.", "The valence band comes within 0.02 eV of its top at the zone-boundary point k = (0, 0, 0.5) too.", "Holes, whose edge lies at a point near k = (0.18, 0.02, 0.46): 6.20 mₑ at 3° from b, 73 at 6° from the normal to the bc plane and 77 at 8° from the normal to the ab plane, with a harmonic mean of 16.0. Their band comes within 0.02 eV of that edge at the zone-boundary point k = (0, 0, 0.5), where the gap counts as direct. Their density-of-states mass, with all bands and valleys, is 12.6 mₑ. At the edge's own wavevector, the next band lies 0.17 eV lower. Among the states within 0.1 eV of the edge, that vertical distance falls to zero.", "The remaining notes are on the crystal's structure and ground state.", "The crystal's relaxation moved far from the starting structure.", "Its volume ends 13% smaller and its cell's a ends 10% shorter than in the measured structure from which it began. The calculation leaves out thermal and zero-point expansion."], "on_the_method": {"known_error": "We have no test on crystals of molecules or on bands as narrow as its electrons' and holes', whose masses depend strongly on the functional, and whose real carriers often hop as small polarons."}}, "run_times": {"this_property": ["r²SCAN+rVV10 single point with band energies, 6 runs (68 atoms, 20 k-points): from 14 s (bands at 2 k-points) to 83 s (bands at 320 k-points) on 16 vCPUs (Intel Xeon), summing to 4.8 min.", "BoltzTraP2, band interpolation and Boltzmann transport (68 atoms, 6 bands, 442 irreducible k-points): 4 s on 4 vCPUs (AMD EPYC).", "Together these used 78 vCPU-minutes."]}}